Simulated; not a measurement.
{"formula": "Na2LiMnAs2", "space_group": "Ibam", "property": "Bader charges", "method": {"name": "r²SCAN, with Bader's analysis of the density", "program": "our DFT code", "known_error": "In our tests on over 100 crystals, our DFT code's and VASP's mean charges of an element differed by 0.01 e in the median, and by about 0.3 e at most, in perchlorates, where our DFT code's match a calculation with all the electrons."}, "notes": ["A Bader charge is not an oxidation state: in a salt it's usually smaller, and in an alloy it also counts how the atoms share the space.", "Our own script averages the atoms' charges, and gives any maximum of the density on a bond between two like atoms of a non-metal or metalloid to those atoms.", "Electrons between the atoms, as in an electride, count as an atom's unless the density has a maximum there.", "The remaining notes are on the crystal's structure and ground state.", "A non-collinear magnetic order, of which none was calculated, may be lower.", "r²SCAN can give a metal moments that are too large, or that the real one lacks, and can choose the wrong order."], "values": {"mean_charges_e": {"Na": 0.82, "Li": 0.86, "Mn": 0.77, "As": -1.63}, "mean_basin_volumes_Å3": {"Na": 10.4, "Li": 3.6, "Mn": 14.6, "As": 42.7}}, "structure": {"cell": {"a": 5.973, "b": 13.826, "c": 6.019}, "sites": [["Na", "8j", 0.2367, 0.1764, 0], ["Li", "4a", 0, 0, 0.25], ["Mn", "4b", 0.5, 0, 0.25], ["As", "8j", 0.2313, 0.3947, 0]], "relaxed_in": "r²SCAN", "starting_structure": "a calculated one from the Alexandria database"}, "ground_state": {"method": "r²SCAN", "program": "our DFT code", "energy_above_hull_meV_per_atom": 24, "magnetic_order": "ferromagnetic"}, "run_times": {"this_property": ["Our DFT code, r²SCAN single point with Bader charges (12 atoms, 432 k-points, spin-polarised): 31 s on 16 vCPUs (AMD EPYC)."]}}